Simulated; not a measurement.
{"material": "amorphous SiO₂/largely crystalline HfO₂ with an oxide layer of 50% Pa and 50% Ti, at 3.6×10¹⁴ cations/cm²", "family": "thinner and thicker dipole layers between amorphous silica and largely crystalline hafnia", "design": {"dopant": "Pa", "codopant": "Ti", "share": 50, "cations": 4}, "added_cations_1e14_per_cm2": {"Pa": 1.81, "Ti": 1.81}, "method": "Learned potentials made this structure. NEP89 quenched the two films, and PET-MAD relaxed them, and then, with every mass set to 25 u, melted the middle of the stack at 5000 K, held it at 3200 K for 4.5 ps, cooled it to 1400 K in 9 ps and then to 100 K, and relaxed it. r²SCAN at 500 eV (PAW, Γ point, dipole correction) then relaxed it for up to 12 steps, towards 0.12 eV/Å. Atoms tagged 0 stayed where the potentials put them, and those tagged 2 moved as one body. The undoped stacks' and crystalline oxides' values were calculated beforehand in the DFT code, with the same PAW files. A threshold shift is the vacuum step of a blank, which is the same stack with a layer of HfO₂, less this stack's. The blank's layer has as many cations as this one. What HSE06 adds to the blank is taken from a blank with eight. No cell was tested for whether bonds still join the silica to the hafnia.", "check_against_measurements": "At this dose the method failed its check. With La, Al and Y, mean shifts from the blank were 0.165 V off, where predicting no shift gives 0.166, though the three came out in the measured order. From the stack with no layer, which wasn't the check's zero, they were 0.05 V off. The measured values were interpolated or scaled from other doses, and the other elements and quantities are unchecked at this one. No measured shift was compared for Pa. Measured with Ti alone, in other stacks: about +0.25 V for 1 nm of its oxide (Maeng et al., Applied Physics Letters 96, 082905, 2010).", "limits": "There is no silicon channel, gate metal or fixed charge, and the layer was put at the interface by hand. The potentials have no explicit long-range electrostatics. PET-MAD's energies favour large dipoles more than r²SCAN's do, so it probably exaggerates differences between layers. The slab's free faces can set its gap. The melt's height is fixed by an assumed volume for each oxide, which the added thickness mostly repeats.", "note": "This is one small glass. Its step scatters from glass to glass by 0.6 to 1.2 V, depending on the layer, so only the mean of many is a prediction. A state's shares are as the DFT code divides it among the atoms, and another division would give other shares.", "zero_of_the_shifts": "The blank only adds HfO₂ to HfO₂, which should shift nothing, yet its vacuum step lies 0.21 ± 0.05 V from that of the stack with no layer, for an unknown cause. So the zero of these shifts is unsure by about that much, and those from the blank were mostly more negative than the measured ones. This layer's mean shift is negative from the blank and positive from the stack with no layer, so the calculation doesn't show which way it moves a threshold.", "threshold_shift_of_all_cells_V": {"mean": -0.113, "standard_error": 0.058, "cells": 128, "mean_from_the_stack_with_no_layer": 0.1}, "r2SCAN": {"vacuum_step_hafnia_less_silica_eV": -1.774, "slab_gap_eV": 3.26, "highest_filled_state_shares": {"O": 0.96, "Si": 0.02, "Hf": 0.01, "Ti": 0.0, "Pa": 0.0}, "lowest_empty_state_shares": {"O": 0.11, "Si": 0.0, "Hf": 0.02, "Ti": 0.0, "Pa": 0.86}, "threshold_shift_V": 0.714, "largest_force_left_eV_per_angstrom": 0.099, "dopants": {"Pa": {"effective_coordination_number": 5.39, "oxygen_bond_angstrom": 2.177, "share_of_its_oxygens_on_Si": 0.36, "share_of_its_oxygens_on_Hf": 0.64}, "Ti": {"effective_coordination_number": 3.9, "oxygen_bond_angstrom": 1.819, "share_of_its_oxygens_on_Si": 0.62, "share_of_its_oxygens_on_Hf": 0.38}}, "Si_O_Si_bridges": 39, "oxygens_on_one_Si": 18, "O_O_bonds": 0}, "structure_from_the_learned_potentials": {"cell_angstrom": [10.5, 10.5, 28.0], "elements": "O O Si O O O O Si Si O O Si O O O Si O O Si Si Si O O Si O O O Si O O Si Si O O O O O Si Si O O O Si Si O O Si O O Si O O O O O O O O O Si O Si Si O O O O Si Si O O Si Hf O O O Hf Hf O O O Hf O Hf O Hf Hf O O Hf Hf O O O O Hf O O O O Hf Hf O Hf Hf O O O O O O O O O Hf Hf Hf Hf O O O O O Hf O O Hf O O O O Hf O O O Hf Hf O O O Hf O O O Ti O O Pa Ti O O O O O O Pa O", "tags": "1000101110101100011011011111001100111011010100010001010111100101000010001122121211112122222221222112121221121122111212221221111111121222112212211111111111111", "positions_angstrom": [[10.022, 1.547, 11.704], [0.514, 7.755, 8.22], [7.578, 5.099, 6.259], [5.448, 2.96, 7.613], [10.293, 9.685, 10.846], [6.96, 9.418, 6.042], [10.232, 8.647, 14.928], [9.624, 1.217, 13.284], [2.684, 0.495, 9.699], [1.35, 4.02, 5.674], [5.059, 0.037, 12.957], [0.034, 3.964, 6.659], [1.284, 1.282, 9.85], [7.646, 7.656, 14.082], [3.249, 5.728, 5.905], [6.077, 6.374, 8.513], [7.47, 6.648, 5.685], [9.749, 6.123, 9.828], [10.332, 0.731, 10.302], [3.808, 7.034, 6.669], [6.211, 3.427, 10.802], [7.413, 4.49, 10.706], [5.039, 7.69, 5.84], [8.884, 9.308, 11.602], [0.544, 5.996, 14.881], [7.81, 10.122, 10.691], [6.824, 1.976, 10.39], [5.184, 6.757, 11.474], [6.71, 7.757, 7.946], [0.316, 5.029, 7.85], [6.689, 0.441, 9.966], [4.486, 9.816, 11.654], [4.504, 6.445, 8.043], [2.979, 3.756, 7.746], [4.62, 8.227, 11.813], [3.042, 10.438, 11.196], [7.66, 5.122, 14.69], [4.164, 3.02, 8.57], [1.793, 6.555, 13.931], [8.837, 10.202, 13.075], [4.05, 3.232, 5.422], [1.882, 6.004, 9.742], [5.555, 2.891, 6.007], [5.365, 9.139, 16.938], [9.461, 0.794, 8.853], [3.743, 1.508, 8.978], [9.966, 0.881, 7.323], [5.338, 10.213, 10.341], [0.534, 10.145, 7.011], [2.902, 4.169, 6.154], [2.411, 9.718, 8.75], [6.106, 6.618, 10.122], [6.595, 4.036, 5.494], [9.456, 5.216, 12.491], [0.008, 2.388, 7.047], [6.147, 6.188, 12.645], [0.246, 7.459, 17.381], [3.894, 5.842, 11.327], [1.519, 6.596, 12.318], [0.559, 6.25, 8.861], [9.084, 4.483, 6.093], [6.705, 6.337, 14.162], [1.488, 8.949, 7.664], [4.86, 3.73, 9.878], [8.576, 0.774, 6.513], [6.12, 1.372, 5.832], [6.996, 5.216, 7.794], [7.029, 0.372, 6.768], [2.307, 5.634, 11.255], [2.605, 8.134, 6.779], [6.599, 0.377, 8.392], [6.583, 7.89, 6.321], [5.256, 1.859, 13.63], [2.72, 9.04, 18.91], [6.16, 5.532, 22.57], [1.24, 0.284, 20.764], [3.45, 3.758, 18.415], [2.352, 9.031, 21.046], [9.928, 4.07, 16.343], [9.017, 3.782, 20.566], [10.236, 2.113, 17.9], [0.988, 5.55, 16.953], [0.102, 9.989, 17.338], [8.976, 3.766, 18.276], [3.717, 2.034, 22.534], [3.491, 0.422, 18.252], [10.265, 0.28, 22.151], [3.77, 0.285, 20.57], [8.966, 2.034, 22.525], [2.354, 2.034, 21.055], [7.601, 5.531, 21.042], [8.964, 5.536, 22.521], [6.161, 9.027, 22.57], [6.208, 1.815, 15.285], [0.908, 2.032, 22.578], [5.016, 0.278, 22.155], [3.768, 3.781, 20.571], [2.262, 0.848, 16.641], [2.266, 8.038, 14.382], [6.487, 3.779, 20.763], [3.639, 7.164, 18.371], [5.015, 7.279, 22.148], [3.452, 2.401, 14.061], [5.015, 3.78, 22.156], [7.603, 2.031, 21.048], [5.551, 10.459, 17.91], [2.572, 6.88, 16.744], [1.238, 3.782, 20.765], [10.237, 5.324, 18.551], [2.418, 5.545, 18.928], [9.015, 7.28, 20.559], [6.488, 0.28, 20.761], [2.102, 3.762, 16.878], [3.77, 9.292, 16.672], [0.844, 2.177, 16.154], [10.263, 3.782, 22.154], [6.508, 5.758, 17.032], [2.351, 5.533, 21.048], [0.907, 5.534, 22.572], [9.019, 0.285, 20.563], [7.734, 5.604, 18.869], [3.766, 7.279, 20.564], [6.16, 2.028, 22.574], [6.535, 1.816, 17.182], [4.702, 2.296, 17.846], [2.478, 2.023, 19.017], [9.197, 0.345, 18.445], [5.694, 3.233, 12.323], [4.806, 5.296, 18.029], [5.536, 7.743, 17.784], [0.878, 3.339, 14.323], [10.262, 7.281, 22.146], [7.838, 1.986, 18.914], [1.234, 7.282, 20.754], [3.718, 9.03, 22.521], [7.601, 9.03, 21.04], [9.446, 4.344, 14.262], [2.912, 5.357, 14.108], [6.485, 7.281, 20.753], [0.909, 9.028, 22.57], [9.101, 7.181, 18.466], [8.967, 9.032, 22.516], [3.716, 5.534, 22.526], [8.09, 0.445, 16.773], [8.557, 5.935, 11.152], [8.304, 9.034, 18.896], [2.084, 4.079, 11.705], [8.338, 9.122, 15.35], [2.416, 3.732, 13.477], [6.256, 9.282, 15.636], [8.556, 7.771, 11.643], [5.611, 6.362, 15.343], [7.243, 3.783, 17.127], [0.083, 0.918, 14.604], [8.767, 2.514, 13.747], [1.483, 8.953, 16.122], [8.018, 7.2, 16.769]]}, "structure_after_r2SCAN": {"cell_angstrom": [10.5, 10.5, 28.0], "elements": "O O Si O O O O Si Si O O Si O O O Si O O Si Si Si O O Si O O O Si O O Si Si O O O O O Si Si O O O Si Si O O Si O O Si O O O O O O O O O Si O Si Si O O O O Si Si O O Si Hf O O O Hf Hf O O O Hf O Hf O Hf Hf O O Hf Hf O O O O Hf O O O O Hf Hf O Hf Hf O O O O O O O O O Hf Hf Hf Hf O O O O O Hf O O Hf O O O O Hf O O O Hf Hf O O O Hf O O O Ti O O Pa Ti O O O O O O Pa O", "tags": "1000101110101100011011011111001100111011010100010001010111100101000010001122121211112122222221222112121221121122111212221221111111121222112212211111111111111", "positions_angstrom": [[9.925, 1.495, 11.7], [0.514, 7.755, 8.22], [7.578, 5.099, 6.259], [5.448, 2.96, 7.613], [10.23, 9.634, 10.854], [6.96, 9.418, 6.042], [9.941, 8.517, 14.862], [9.423, 1.155, 13.238], [2.679, 0.493, 9.698], [1.35, 4.02, 5.674], [5.161, 0.027, 12.794], [0.034, 3.964, 6.659], [1.263, 1.24, 9.905], [7.346, 7.71, 14.042], [3.249, 5.728, 5.905], [6.077, 6.374, 8.513], [7.47, 6.648, 5.685], [9.724, 6.116, 9.808], [10.295, 0.687, 10.304], [3.808, 7.034, 6.669], [6.134, 3.39, 10.81], [7.385, 4.384, 10.618], [5.039, 7.69, 5.84], [8.794, 9.248, 11.558], [0.313, 5.884, 14.819], [7.774, 10.055, 10.631], [6.541, 1.83, 10.546], [5.107, 6.691, 11.458], [6.71, 7.757, 7.946], [0.316, 5.029, 7.85], [6.574, 0.338, 9.954], [4.483, 9.722, 11.582], [4.504, 6.445, 8.043], [2.979, 3.756, 7.746], [4.536, 8.14, 11.878], [3.067, 10.434, 11.191], [7.561, 5.156, 14.643], [4.164, 3.02, 8.57], [1.586, 6.462, 13.905], [8.664, 10.141, 13.022], [4.05, 3.232, 5.422], [1.878, 6.002, 9.731], [5.555, 2.891, 6.007], [5.022, 9.118, 16.86], [9.461, 0.794, 8.853], [3.743, 1.508, 8.978], [9.966, 0.881, 7.323], [5.282, 9.922, 10.209], [0.534, 10.145, 7.011], [2.902, 4.169, 6.154], [2.411, 9.718, 8.75], [6.06, 6.583, 10.124], [6.595, 4.036, 5.494], [9.384, 5.127, 12.404], [0.008, 2.388, 7.047], [6.108, 6.088, 12.572], [-0.075, 7.406, 17.332], [3.819, 5.774, 11.357], [1.396, 6.534, 12.285], [0.559, 6.25, 8.861], [9.084, 4.483, 6.093], [6.549, 6.3, 14.108], [1.488, 8.949, 7.664], [4.817, 3.747, 9.872], [8.576, 0.774, 6.513], [6.12, 1.372, 5.832], [6.996, 5.216, 7.794], [7.029, 0.372, 6.768], [2.23, 5.587, 11.247], [2.605, 8.134, 6.779], [6.599, 0.377, 8.392], [6.583, 7.89, 6.321], [5.118, 1.861, 13.468], [2.308, 8.984, 18.805], [5.753, 5.486, 22.487], [0.834, 0.238, 20.681], [3.095, 3.7, 18.343], [1.945, 8.985, 20.963], [9.631, 3.965, 16.288], [8.611, 3.736, 20.482], [9.854, 2.041, 17.89], [0.654, 5.488, 16.925], [-0.506, 9.868, 17.12], [8.602, 3.718, 18.196], [3.311, 1.988, 22.451], [3.135, 0.365, 18.201], [9.859, 0.234, 22.068], [3.364, 0.238, 20.487], [8.56, 1.987, 22.442], [1.948, 1.987, 20.972], [7.195, 5.485, 20.959], [8.558, 5.49, 22.438], [5.755, 8.981, 22.487], [5.899, 1.894, 15.197], [0.502, 1.986, 22.495], [4.61, 0.232, 22.072], [3.362, 3.735, 20.488], [1.79, 0.683, 16.659], [1.983, 7.965, 14.365], [6.08, 3.733, 20.68], [3.278, 7.108, 18.305], [4.608, 7.233, 22.065], [3.262, 2.255, 13.85], [4.609, 3.734, 22.073], [7.197, 1.985, 20.965], [5.19, 10.42, 17.862], [2.226, 6.855, 16.68], [0.831, 3.736, 20.682], [9.844, 5.281, 18.472], [2.023, 5.49, 18.83], [8.609, 7.234, 20.476], [6.081, 0.234, 20.678], [1.759, 3.686, 16.818], [3.434, 9.28, 16.58], [0.479, 2.119, 16.147], [9.856, 3.735, 22.07], [6.146, 5.752, 16.987], [1.945, 5.487, 20.965], [0.501, 5.488, 22.489], [8.613, 0.239, 20.48], [7.362, 5.593, 18.792], [3.359, 7.233, 20.481], [5.754, 1.982, 22.491], [6.149, 1.81, 17.095], [4.285, 2.231, 17.702], [2.113, 1.977, 18.942], [8.766, 0.3, 18.359], [5.596, 3.362, 12.34], [4.432, 5.262, 17.961], [5.159, 7.7, 17.684], [0.647, 3.215, 14.279], [9.856, 7.235, 22.062], [7.422, 1.957, 18.838], [0.828, 7.236, 20.67], [3.311, 8.983, 22.438], [7.195, 8.984, 20.957], [9.263, 4.28, 14.174], [2.678, 5.239, 14.1], [6.079, 7.235, 20.67], [0.503, 8.982, 22.487], [8.744, 7.157, 18.392], [8.56, 8.986, 22.433], [3.31, 5.488, 22.443], [7.666, 0.454, 16.701], [8.492, 5.872, 11.086], [7.877, 8.985, 18.836], [1.94, 4.034, 11.656], [8.074, 9.12, 15.314], [2.192, 3.616, 13.422], [5.973, 9.255, 15.603], [8.463, 7.702, 11.63], [5.381, 6.241, 15.217], [6.877, 3.776, 17.06], [-0.201, 0.828, 14.605], [8.542, 2.447, 13.664], [1.138, 8.892, 16.068], [7.68, 7.203, 16.702]]}, "run_times": ["melt and quench of 2 cells with the learned potential PET-MAD, 64 runs (157 atoms): 2,881 to 5,072 s each on 4 vCPUs (AMD EPYC, Intel Xeon).", "r²SCAN relaxation, 128 runs (157 atoms): 194 to 1,286 s each on 16 vCPUs (AMD EPYC, Intel Xeon).", "HSE06 single point, 4 runs (157 atoms): 409 to 692 s each on 16 vCPUs (AMD EPYC)."]}